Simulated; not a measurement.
{"fragment": "Al(dmap)(CH3)", "formula": "AlC6H15NO", "abbreviations": {"dmap": "1-dimethylamino-2-propoxide, C5H12NO"}, "face": "NiAl(110)", "about": "Part of a network of reactions for the thermal atomic layer deposition of NiAl on itself. The slab was cut from the crystal at rev-vdW-DF2's lattice (a = 2.881 Å), and is 6.2 Å thick, with its lowest 50% of atoms held and Al and Ni outermost. In rev-vdW-DF2 it had the lowest surface energy of 8 endings of 5 low-index faces that aren't polar, each in its smallest cell, at chemical potentials midway between those of the film's equilibria with its two neighbouring solids. In rev-vdW-DF2's tests of this slab with Cl, CO and an adatom, a finer k-mesh than the energies' moved an energy of adsorption by up to 0.02 eV (1.2%), a wider cell (where the site was the same) by 0.01 eV (1.1%), and more held layers by 0.04 eV (2.9%), where the percentages are of those energies' mean size.", "method": "Plane-wave PAW DFT. rev-vdW-DF2 made the structures and vibrations, from starts that learned potentials proposed, and r²SCAN+rVV10, optB88-vdW and RPBE are single points on those structures. optB88-vdW is close kin to rev-vdW-DF2, so their agreement shows little, and RPBE has no dispersion, so it binds large fragments too weakly. A star marks what is adsorbed. Each fragment is alone in its cell on a clean face, where a film that grows is crowded and rough. Energies are electronic, with no zero-point energy unless they say so. The slab is Al32Ni32, with its lowest 32 atoms held, in a cell of 0.94 nm² by 25 Å, with a dipole correction. Its k-mesh is 2×2 shifted for structures and 3×3 for energies, which are extrapolated from a Gaussian smearing of 0.2 eV. Each energy had a search for lower electronic states. rev-vdW-DF2's also tested for a magnet, and the other methods have spin only where it found one. Free molecules and solids were relaxed in rev-vdW-DF2 too, in cells and meshes of their own, and each method has one cutoff for them and the slab. Atoms count as bonded within 1.22 times the sum of their covalent radii plus 0.1 Å, and hollows of different stacking aren't told apart. Wavenumbers are with the slab held still, so by the reduced mass the stretch of a bond to one of its atoms is too low, by up to about half where that atom is much the lighter.", "search": "The learned potential PET-MAD relaxed 112 starts, which were made by docking it at random sites. It then tried 96 changes to the lowest. Another learned potential relaxed 144 more starts. DFT relaxed 5 of the proposed structures.", "known_errors": ["Against 9 binding energies of H, O and small molecules on Ru, Rh and Ir, derived from measurements, the mean absolute error was 0.33 eV (29% of the mean size) in rev-vdW-DF2, 0.49 (43%) in r²SCAN+rVV10, 0.33 (29%) in optB88-vdW and 0.29 (25%) in RPBE. In rev-vdW-DF2, all of them were too strong. RPBE's error is mostly that of NH₃ and two alkanes, which it binds too weakly or not at all. In rev-vdW-DF2, 7 differences between them of over 0.2 eV (0.61 on average) were 25% off, and 100% had the right sign. So rev-vdW-DF2 missed our pass mark (0.2 eV and 25%, with differences under 50% off and 85% right in sign). Trends between faces are barely tested. No measured case had a halogen, a precursor or a large ligand, or was on Mo or a compound.", "In all 26 whole reactions that were checked against tabulated enthalpies (of metal halides, carbonyls and RuO₄), all four methods put the way from the gaseous precursor to the film too far uphill, by a mean 1.6 to 1.9 eV a molecule (47% to 57% of the mean size). Their spread doesn't show this error, and how it's shared among the steps is unknown.", "A random 75 early fragments were searched again, about three times as hard and from another seed. In rev-vdW-DF2 that found a state over 0.1 eV lower (3% of a mean formation energy) in 6 of them, by at most 0.8 eV. The larger ones among them had had about 50 to 65 starts on PET-MAD, where later ones have 112."], "formation_energy_eV": {"reaction": "Al(solid) + 6 CH4(g) + H2O(g) + NH3(g) → Al(dmap)(CH3)* + 7 H2(g)", "rev-vdW-DF2": 1.89, "r²SCAN+rVV10": 2.23, "optB88-vdW": 1.55, "RPBE": 4.64, "range": "3.09 eV, 120% of their mean size (0.68 eV without RPBE)", "signs": "agree"}, "in_rev-vdW-DF2": {"bonded": "Al to 2 Al and 1 Ni; O to 1 Al", "bonds_to_the_slab_Å": {"Al1–Ni(s)": [2.37], "Al1–Al(s)": [2.88, 3.14], "O12–Al(s)": [1.94]}, "own_bonds_Å": {"Al1–C2": 1.99, "C6–C10": 1.52, "Al1–O12": 1.86, "C10–O12": 1.44, "C10–C13": 1.53, "Al1–N16": 2.16, "C13–N16": 1.49, "N16–C17": 1.48, "N16–C21": 1.48}, "bader_charge_e": 0.36, "bader_charges_e": {"Al1": 2.12, "C2": -0.7, "C6": 0.02, "C10": 0.47, "O12": -1.42, "C13": 0.28, "N16": -1.09, "C17": 0.3, "C21": 0.27}, "work_function_eV": {"clean": 4.89, "with_it": 3.06}, "d_band_centre_of_the_bonded_atoms_when_clean_eV": -1.53, "largest_move_of_a_slab_atom_Å": 0.22, "poses_and_their_eV_above_it_on_the_structures_mesh": [["Al to 2 Al and 1 Ni; O to 1 Al", 0.0], ["Al to 1 Al and 1 Ni; O to 1 Al", 0.1], ["Al to 2 Al and 2 Ni; O to 1 Al; N to 1 Al", 0.11], ["Al to 2 Al and 1 Ni; O to 1 Al", 0.14]], "structure_Å": "Al1 0.00 0.00 2.13; C2 -1.61 -0.09 3.30; H3 -1.42 -0.48 4.32; H4 -2.33 -0.77 2.83; H5 -2.12 0.89 3.40; C6 1.84 -3.23 3.69; H7 2.58 -3.40 4.48; H8 0.83 -3.41 4.08; H9 2.03 -3.94 2.87; C10 1.95 -1.81 3.16; H11 2.96 -1.66 2.72; O12 0.98 -1.58 2.12; C13 1.67 -0.76 4.25; H14 2.51 -0.71 4.97; H15 0.76 -1.05 4.79; N16 1.43 0.58 3.64; C17 0.84 1.51 4.62; H18 0.64 2.47 4.11; H19 -0.09 1.11 5.01; H20 1.55 1.69 5.45; C21 2.72 1.15 3.18; H22 3.23 0.46 2.49; H23 3.38 1.34 4.04; H24 2.53 2.10 2.64; Al(s) -2.17 0.66 -0.04; Al(s) 1.23 -1.77 0.21; Ni(s) 0.31 0.65 -0.13"}, "run_times": ["a search for a fragment's poses with the learned potential PET-MAD (88 atoms): 935 s on 16 vCPUs (AMD EPYC).", "relaxations with a learned potential, and not DFT (88 atoms): 24 s on one shared H100.", "rev-vdW-DF2 relaxation of a slab, 6 runs (64 to 88 atoms): 23 to 211 s each on 16 vCPUs (AMD EPYC).", "rev-vdW-DF2 single point on a slab, with a search for lower electronic states, 3 runs (64 to 88 atoms): 12 to 284 s each on 16 vCPUs (AMD EPYC).", "r²SCAN+rVV10 single point on a slab, with a search for lower electronic states, 2 runs (64 to 88 atoms): 68 to 141 s each on 16 vCPUs (AMD EPYC).", "optB88-vdW single point on a slab, with a search for lower electronic states, 2 runs (64 to 88 atoms): 25 to 50 s each on 16 vCPUs (AMD EPYC).", "RPBE single point on a slab, with a search for lower electronic states, 2 runs (64 to 88 atoms): 17 to 33 s each on 16 vCPUs (AMD EPYC).", "rev-vdW-DF2 force constants of an adsorbate by finite differences in the DFT code, 4 runs (88 atoms): 579 to 662 s each on 16 vCPUs (AMD EPYC)."]}